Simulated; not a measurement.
{"formula": "Ba3Fe3N5", "space_group": "P-1", "property": "altermagnetism and spin splitting", "method": {"name": "r²SCAN", "program": "dft", "known_error": "Its classing of a given order agreed with a second analysis for all 137 antiferromagnets in our tests, so it is as sure as the calculated order and structure."}, "notes": ["The remaining notes are on the crystal's structure and ground state.", "r²SCAN can give a metal moments that are too large, or that the real one lacks, and can choose the wrong order."], "caution": "The crystal's structure or ground state is in some doubt; see the notes after the results.", "structure": {"cell": {"a": 5.891, "b": 7.946, "c": 8.96, "alpha": 105.01, "beta": 105.19, "gamma": 102.65}, "sites": [["Ba", "2i", 0.172, 0.3673, 0.3836], ["Ba", "2i", 0.2118, 0.2268, 0.7368], ["Ba", "2i", 0.2627, 0.9256, 0.1191], ["Fe", "2i", 0.1819, 0.4829, 0.0901], ["Fe", "2i", 0.4004, 0.8367, 0.4866], ["Fe", "2i", 0.4125, 0.6727, 0.8289], ["N", "2i", 0.1758, 0.5722, 0.9127], ["N", "2i", 0.2506, 0.2544, 0.0605], ["N", "2i", 0.2708, 0.0207, 0.438], ["N", "2i", 0.3449, 0.6583, 0.2952], ["N", "2i", 0.3346, 0.7328, 0.6433]], "relaxed_in": "r²SCAN", "starting_structure": "a calculated one from the Materials Project"}, "values": {"is_altermagnet": false, "largest_spin_moment_within_a_sphere_μB": 2.75}, "ground_state": {"method": "r²SCAN", "program": "dft", "energy_above_hull_meV_per_atom": 15, "magnetic_order": "antiferromagnetic"}, "notes_on_the_results": {"notes": ["In the calculated order, spins are opposed in all of the Fe1–Fe1 pairs at 2.44 Å and in all of the Fe2–Fe2 pairs at 2.52 Å. An element's sites are numbered as they come in the structure. The real crystal's pattern can be another.", "It isn't an altermagnet, since a translation takes one spin's atoms to the other's, which makes the two spins' bands the same at every k-point. None of the orders that were searched is one.", "The remaining notes are on the crystal's structure and ground state.", "The ground state's bands, in r²SCAN, touch or overlap only slightly, and that functional can close a real gap."]}}